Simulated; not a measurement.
{"formula": "C7H6INO4S", "space_group": "P2_1/c", "property": "electric field gradients and quadrupole couplings", "method": {"name": "r²SCAN+rVV10", "program": "dft", "known_error": "In our tests on 74 crystals, 83 quadrupole couplings of various elements lay typically 10% from the measured ones, and within 25% four times in five, though small ones can be far off."}, "notes": ["The gradients are for atoms at rest. Vzz is the tensor's principal value of largest size. A coupling is the size of eQVzz/h, for the isotope's tabulated quadrupole moment Q (Stone, IAEA, INDC(NDS)-0833, 2021). A site's number counts its element's sites in the structure's order.", "Spin–orbit coupling is left out, which can move the gradients at and beside I. In our tests it moved some heavy elements' by next to nothing, and Bi's in Bi₂Se₃ by over half.", "Our tests had no ²H, and no ¹⁴N in a molecule. Where water or a CH₃, NH₃ or NH₄ group turns, a measured coupling is an average, and can be far smaller.", "The remaining notes are on the crystal's structure and ground state.", "In a crystal of molecules, the gap in r²SCAN+rVV10 was typically 35 to 45% narrower than by G₀W₀ in our tests."], "structure": {"cell": {"a": 8.281, "b": 8.939, "c": 15.197, "beta": 122.74}, "sites": [["C", "4e", 0.0232, 0.0702, 0.3991], ["C", "4e", 0.0447, 0.2234, 0.3961], ["C", "4e", 0.1086, 0.6674, 0.6685], ["C", "4e", 0.1845, 0.5134, 0.9695], ["C", "4e", 0.2236, 0.2105, 0.9605], ["C", "4e", 0.3614, 0.0555, 0.5352], ["C", "4e", 0.3852, 0.2092, 0.5311], ["H", "4e", 0.1167, 0.5195, 0.1509], ["H", "4e", 0.1719, 0.6334, 0.9747], ["H", "4e", 0.4125, 0.0661, 0.8184], ["H", "4e", 0.4835, -0.0109, 0.5916], ["H", "4e", 0.5252, 0.1309, 0.7691], ["H", "4e", 0.5227, 0.2376, 0.0824], ["O", "4e", 0.2405, 0.5727, 0.5232], ["O", "4e", 0.2792, 0.6971, 0.7269], ["O", "4e", 0.302, 0.526, 0.3852], ["O", "4e", 0.3969, 0.1079, 0.7552], ["N", "4e", 0.0328, 0.5259, 0.6532], ["S", "4e", 0.2032, 0.0174, 0.9357], ["I", "4e", 0.2053, 0.1704, 0.2049]], "relaxed_in": "r²SCAN+rVV10", "starting_structure": "a measured one from the Crystallography Open Database"}, "values": {"sites": {"C1": {"Vzz_1e21_V_per_m2": 3.51, "asymmetry": 0.2}, "C2": {"Vzz_1e21_V_per_m2": 2.05, "asymmetry": 0.62}, "C3": {"Vzz_1e21_V_per_m2": 3.33, "asymmetry": 0.69}, "C4": {"Vzz_1e21_V_per_m2": 3.39, "asymmetry": 0.05}, "C5": {"Vzz_1e21_V_per_m2": -2.39, "asymmetry": 0.12}, "C6": {"Vzz_1e21_V_per_m2": 3.52, "asymmetry": 0.11}, "C7": {"Vzz_1e21_V_per_m2": 3.19, "asymmetry": 0.37}, "H1": {"Vzz_1e21_V_per_m2": 2.77, "asymmetry": 0.04, "isotope": "2H", "quadrupole_coupling_size_MHz": 0.192, "highest_NQR_line_MHz": 0.146}, "H2": {"Vzz_1e21_V_per_m2": 2.81, "asymmetry": 0.05, "isotope": "2H", "quadrupole_coupling_size_MHz": 0.194, "highest_NQR_line_MHz": 0.148}, "H3": {"Vzz_1e21_V_per_m2": 3.83, "asymmetry": 0.09, "isotope": "2H", "quadrupole_coupling_size_MHz": 0.265, "highest_NQR_line_MHz": 0.204}, "H4": {"Vzz_1e21_V_per_m2": 2.84, "asymmetry": 0.05, "isotope": "2H", "quadrupole_coupling_size_MHz": 0.196, "highest_NQR_line_MHz": 0.15}, "H5": {"Vzz_1e21_V_per_m2": 3.22, "asymmetry": 0.12, "isotope": "2H", "quadrupole_coupling_size_MHz": 0.222, "highest_NQR_line_MHz": 0.173}, "H6": {"Vzz_1e21_V_per_m2": 2.78, "asymmetry": 0.06, "isotope": "2H", "quadrupole_coupling_size_MHz": 0.192, "highest_NQR_line_MHz": 0.147}, "O1": {"Vzz_1e21_V_per_m2": 12.0, "asymmetry": 0.15, "isotope": "17O", "quadrupole_coupling_size_MHz": 7.45, "highest_NQR_line_MHz": 2.23}, "O2": {"Vzz_1e21_V_per_m2": -14.4, "asymmetry": 0.27, "isotope": "17O", "quadrupole_coupling_size_MHz": 8.93, "highest_NQR_line_MHz": 2.64}, "O3": {"Vzz_1e21_V_per_m2": 12.3, "asymmetry": 0.11, "isotope": "17O", "quadrupole_coupling_size_MHz": 7.63, "highest_NQR_line_MHz": 2.28}, "O4": {"Vzz_1e21_V_per_m2": -11.9, "asymmetry": 0.76, "isotope": "17O", "quadrupole_coupling_size_MHz": 7.38, "highest_NQR_line_MHz": 2.03}, "N": {"Vzz_1e21_V_per_m2": -8.49, "asymmetry": 0.28, "isotope": "14N", "quadrupole_coupling_size_MHz": 4.2, "highest_NQR_line_MHz": 3.45}, "S": {"Vzz_1e21_V_per_m2": 4.7, "asymmetry": 0.38, "isotope": "33S", "quadrupole_coupling_size_MHz": 7.88, "highest_NQR_line_MHz": 4.03}, "I": {"Vzz_1e21_V_per_m2": 189, "asymmetry": 0.02, "Vzz_axis": "towards a neighbouring N", "isotope": "127I", "quadrupole_coupling_size_MHz": 3146, "highest_NQR_line_MHz": 944}}}, "ground_state": {"method": "r²SCAN+rVV10", "program": "dft", "energy_above_hull_meV_per_atom": 281, "magnetic_order": "none"}, "notes_on_the_results": {"notes": ["Among the atoms of I, Vzz lies along 2 different directions.", "By Löwdin's projections, I's p orbital along the axis of Vzz holds 0.74 electrons, and the two across it 1.97 each on average. These counts move charge from anions to cations, so they compare only between sites with like neighbours, and to about 0.03 electron. In our tests such counts followed large changes of a gradient, but not always those of about 10%."]}, "run_times": {"this_property": ["r²SCAN+rVV10 single point with electric field gradients (80 atoms, 54 k-points): 65 s on 16 vCPUs (Intel Xeon).", "r²SCAN+rVV10 single point (80 atoms, 54 k-points): 2.0 min on 16 vCPUs (Intel Xeon).", "Together these used 50 vCPU-minutes."]}}